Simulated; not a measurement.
{"formula": "Na3FeF6", "space_group": "P2_1/c", "property": "dielectric response", "method": {"name": "r²SCAN+U (U = 2.5 eV on Fe) finite displacements for the vibrations and the Born charges, by forces and Berry phases, and HSE06 perturbation theory for the electronic permittivity, at 0 K, in its magnetic order and averaged over that order's domains", "program": "dft", "known_error": "In our tests of this method on magnetic insulators in which HSE06 gave a value, most of them with a U, the electronic permittivity was typically 5% from the measured one (12 crystals, whose mean errors reached 10%), and the static one typically 7% (15, many measured at room temperature, whose mean errors reached 21%)."}, "notes": ["Perturbation theory here doesn't take r²SCAN with spin, so the electronic permittivity is HSE06's, on the same structure.", "The indices and the reflectance, at normal incidence, hold well below the gap and above the vibrations, and the polarisability is by Clausius and Mossotti's relation. A single permittivity is a mean over directions, and the single index and the reflectance follow from the mean electronic permittivity. The principal indices are listed lowest first, and the birefringence is their spread.", "Tensors have x along a and y in the plane of a and b, and a Born tensor is that of the atom at its site's listed position, with a row for each direction of the field. An element's sites are numbered in the structure's order.", "The listed frequencies are harmonic, at Γ and transverse, with each degenerate set given once. Stability away from Γ wasn't calculated.", "The remaining notes are on the crystal's structure and ground state.", "In our tests on five chlorides and bromides, the gap in r²SCAN with a U was up to 1.5 eV too narrow. We have tested no fluoride, whose gap may be several eV too narrow.", "r²SCAN+U can choose the wrong magnetic order, or give one to a crystal that really has none."], "caution": "The crystal's structure or ground state is in some doubt; see the notes after the results.", "values": {"static_permittivity": 8.81, "electronic_permittivity": 2.01, "ionic_permittivity": 6.8, "refractive_index": 1.42, "principal_refractive_indices": [1.415, 1.416, 1.421], "birefringence": 0.006, "reflectance_below_the_gap": 0.03, "electronic_polarisability_Å3_per_formula_unit": 7.41, "static_permittivity_tensor": [[6.28, 0, -1.43], [0, 5.99, 0], [-1.43, 0, 14.2]], "electronic_permittivity_tensor": [[2.01, 0, 0.01], [0, 2.0, 0], [0.01, 0, 2.01]], "born_charges_e": [{"site": "Na1", "mean": 1.11, "tensor": [[1.09, 0.05, -0.07], [-0.06, 1.13, 0.01], [0.08, 0.04, 1.11]]}, {"site": "Na2", "mean": 1.07, "tensor": [[1.07, 0.01, 0.04], [0.04, 1.06, 0.03], [-0.02, 0.07, 1.07]]}, {"site": "Fe", "mean": 3.07, "tensor": [[3.1, 0.04, 0.05], [-0.01, 3.05, -0.04], [0.01, 0.02, 3.06]]}, {"site": "F1", "mean": -1.05, "tensor": [[-1.31, 0.32, -0.12], [0.33, -1.01, 0.11], [-0.12, 0.08, -0.84]]}, {"site": "F2", "mean": -1.06, "tensor": [[-0.97, -0.3, -0.14], [-0.3, -1.34, -0.21], [-0.14, -0.21, -0.87]]}, {"site": "F3", "mean": -1.05, "tensor": [[-0.89, -0.03, 0.23], [0, -0.8, 0.14], [0.23, 0.13, -1.45]]}], "infrared_active_frequencies_cm-1": [61, 66, 117, 120, 129, 145, 146, 151, 152, 168, 190, 193, 207, 207, 219, 229, 238, 245, 247, 261, 267, 277, 283, 306, 319, 320, 334, 451, 461, 466, 485, 496, 506], "permittivity_that_each_adds": [2.92, 0.17, 0.21, 0.0, 0.42, 0.08, 0.05, 0.02, 0.61, 0.13, 0.0, 0.27, 0.07, 0.03, 0.1, 0.0, 0.12, 0.04, 0.09, 0.27, 0.07, 0.11, 0.2, 0.12, 0.01, 0.01, 0.0, 0.18, 0.23, 0.16, 0.01, 0.1, 0.0], "other_optical_frequencies_cm-1": [77, 86, 92, 135, 141, 149, 166, 167, 202, 204, 213, 219, 264, 274, 278, 289, 298, 301, 378, 387, 391, 430, 522, 524], "highest_polar_longitudinal_frequency_cm-1": 574}, "structure": {"cell": {"a": 5.453, "b": 5.727, "c": 9.543, "beta": 124.14}, "sites": [["Na", "2a", 0, 0, 0], ["Na", "4e", 0.2237, 0.0622, 0.7437], ["Fe", "2d", 0.5, 0, 0.5], ["F", "4e", 0.1565, 0.1786, 0.4459], ["F", "4e", 0.2562, 0.7193, 0.4252], ["F", "4e", 0.3945, 0.0589, 0.2717]], "relaxed_in": "r²SCAN+U (U = 2.5 eV on Fe)", "starting_structure": "a measured one from the Crystallography Open Database"}, "ground_state": {"method": "r²SCAN+U", "program": "dft", "energy_above_hull_meV_per_atom": 0, "magnetic_order": "antiferromagnetic", "kind_of_order_is_decided_in_this_method": false}, "notes_on_the_results": {"notes": ["Of the 6.80 that the ions add to the mean permittivity, 2.92 comes from the vibration at 61 cm⁻¹ (kinetic energy 61% F, 23% Na and 16% Fe) and 0.61 from that at 152 cm⁻¹ (53% F and 41% Na). The polar vibrations' mean frequency, weighted by what each adds and taken over inverse squares, is 85 cm⁻¹.", "The lowest optical vibration's kinetic energy is 61% F, 23% Na and 16% Fe, and the highest one's 99% F.", "The structure's symmetry forbids piezoelectricity.", "For comparison, the crystal was relaxed again and calculated wholly in PBEsol, with a U of 3.5 eV on Fe. Its volume there is 2.2% larger. Its gap on the k-mesh is then 3.23 eV. That gives a mean electronic permittivity of 2.18 and a static one of 10.8, with the lowest vibration at 53 cm⁻¹. That relaxation, and any run in PBEsol with phonons or Berry phases, count in this record's times, but not in its values.", "The remaining notes are on the crystal's structure and ground state.", "The crystal's relaxation began in space group P2_1 with 20 atoms in the primitive cell, and ended within 0.03 Å of the higher symmetry of space group P2_1/c.", "The magnetic order is undecided, since the lowest states are too close to rank with confidence."]}, "run_times": {"this_property": ["r²SCAN+U finite-difference Γ-point phonons with their ground state (20 atoms, 36 k-points, spin-polarised): 9.9 min on 16 vCPUs (AMD EPYC).", "r²SCAN+U single point with Berry-phase polarisation, 61 runs (20 atoms, 60 k-points, spin-polarised): 11 to 50 s each on 16 vCPUs, summing to 15 min.", "HSE06 single point (20 atoms, 12 k-points, spin-polarised): 28 s on 16 vCPUs (AMD EPYC).", "HSE06 DFPT permittivity and Born charges with their ground state (20 atoms, 12 k-points, further k-points of its own for the field's response, spin-polarised): 6.0 min on 16 vCPUs (AMD EPYC).", "PBEsol+U single point (20 atoms, 36 k-points, spin-polarised): 27 s on 4 vCPUs (AMD EPYC).", "PBEsol+U single point (20 atoms, 150 k-points, spin-polarised): 18 s on 16 vCPUs (AMD EPYC).", "PBEsol+U relaxation (20 atoms, 36 k-points, spin-polarised, 7 steps): 25 s on 16 vCPUs (AMD EPYC).", "PBEsol+U single point with band energies, 2 runs (20 atoms, 150 k-points, spin-polarised): 26 s (bands at 46 k-points) and 34 s (bands at 143 k-points) on 16 vCPUs (AMD EPYC).", "PBEsol+U DFPT Γ-point phonons, permittivity and Born charges with their ground state (20 atoms, 36 k-points, further k-points of its own for the field's response, spin-polarised): 82 s on 16 vCPUs (AMD EPYC).", "Together these used 9.2 vCPU-hours."]}}